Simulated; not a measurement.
{"formula": "MgS", "space_group": "Fm-3m", "property": "the electronic and static permittivities, Born charges and optical vibrations at Γ", "method": {"name": "the dielectric response, starting from the crystal as relaxed in revPBE+D3", "program": "our DFT code", "run_in": "revPBE+D3", "as_run": ["Our DFT code calculated the response to a field and the vibrations at Γ by perturbation theory in revPBE+D3, for the relaxed crystal."], "by_quantity": ["birefringence: revPBE+D3, of the electrons alone, at long wavelengths; in size", "refractive index: revPBE+D3, of the electrons alone, at long wavelengths"], "in_general": "Perturbation theory gives the electronic permittivity and, except in most magnets, the Born charges. Where it can't take the ground state's functional, another stands in. Harmonic vibrations give the ions' part. Against measurements, r²SCAN's electronic permittivity was typically 5% off (HSE06's 2%), at worst 31% high or 66% low, and the top frequency 3%. Across 120 crystals, r²SCAN's static permittivity was typically 4% off below 20, and 21% above. Our DFT code gives the electrons' response and force constants. A repeat uses VASP. Our own scripts take slopes where runs give only forces or Berry phases, impose symmetry and sum rules, find the modes, and apply Gonze and Lee's formulas."}, "notes": ["Our DFT code calculated the response to a field and the vibrations at Γ by perturbation theory in revPBE+D3, for the relaxed crystal."], "values": {"electronic_permittivity": 5.34, "static_permittivity": 12.9, "refractive_index": 2.311, "birefringence": 0, "lowest_optical_vibration_at_Γ_in_cm⁻¹": 271, "highest_vibration_at_Γ_without_the_longitudinal_shift_in_cm⁻¹": 271, "highest_vibration_at_Γ_with_the_longitudinal_shift_in_cm⁻¹": 420}, "structure": {"cell": {"a": 5.122}, "sites": [["Mg", "4a", 0, 0, 0], ["S", "4b", 0.5, 0.5, 0.5]], "relaxed_in": "revPBE+D3", "starting_structure": "a measured one from the Crystallography Open Database"}, "notes_on_the_results": {"notes": ["Electronic permittivity ε∞, with the ions held: 5.34. Well below the gap and above the vibrations, the mean gives a refractive index of 2.311.", "Born charges in e, as means over directions: Mg +2.28, S −2.28.", "Static permittivity, with the ions free and the cell held: 12.9. The ions' part comes from the vibration at 271 cm⁻¹, whose kinetic energy is 57% Mg and 43% S.", "Optical vibrations at Γ, without the longitudinal shift, in cm⁻¹: 271* (×3). Those marked * are infrared-active. With the field that a long polar wave brings, the highest frequency in any direction is 420 cm⁻¹."]}, "run_times": {"this_calculation": ["Our DFT code, revPBE+D3 DFPT Γ-point phonons, permittivity and Born charges with their ground state (2 atoms, 7×7×7 k-mesh, 8×8×8 k-mesh for the field's response in a reduced basis): 19 s on 4 vCPUs (Intel Xeon)."]}}